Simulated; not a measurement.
{"formula": "NaSr3Gd(PO4)3F", "space_group": "P-3", "property": "dielectric response", "method": {"name": "r²SCAN finite displacements for the vibrations and the Born charges, by forces and Berry phases, and HSE06 perturbation theory for the electronic permittivity, at 0 K, in its magnetic order", "program": "dft", "known_error": "In our tests of this method on magnetic insulators in which HSE06 gave a value, most of them with a U, the electronic permittivity was typically 5% from the measured one (12 crystals, whose mean errors reached 10%), and the static one typically 7% (15, many measured at room temperature, whose mean errors reached 21%)."}, "notes": ["Perturbation theory here doesn't take r²SCAN with spin, so the electronic permittivity is HSE06's, on the same structure.", "The indices and the reflectance, at normal incidence, hold well below the gap and above the vibrations, and the polarisability is by Clausius and Mossotti's relation. A single permittivity is a mean over directions, and the single index and the reflectance follow from the mean electronic permittivity. The principal indices are listed lowest first, and the birefringence is their spread.", "Tensors have x along a and y in the plane of a and b, and a Born tensor is that of the atom at its site's listed position, with a row for each direction of the field. An element's sites are numbered in the structure's order.", "The listed frequencies are harmonic, at Γ and transverse, with each degenerate set given once. Stability away from Γ wasn't calculated.", "The remaining notes are on the crystal's structure and ground state.", "The gap in r²SCAN is typically 20 to 30% too narrow, by our tests.", "r²SCAN can choose the wrong magnetic order, or give one to a crystal that really has none."], "caution": "The crystal's structure or ground state is in some doubt; see the notes after the results.", "values": {"static_permittivity": 9.36, "electronic_permittivity": 2.68, "ionic_permittivity": 6.69, "refractive_index": 1.64, "principal_refractive_indices": [1.619, 1.646, 1.646], "birefringence": 0.027, "reflectance_below_the_gap": 0.058, "electronic_polarisability_Å3_per_formula_unit": 24.2, "static_permittivity_tensor": [[10.3, 0, 0], [0, 10.3, 0], [0, 0, 7.5]], "electronic_permittivity_tensor": [[2.71, 0, 0], [0, 2.71, 0], [0, 0, 2.62]], "born_charges_e": [{"site": "Na", "mean": 1.15, "tensor": [[1.07, -0.03, 0], [0.03, 1.07, 0], [0, 0, 1.32]]}, {"site": "Sr", "mean": 2.52, "tensor": [[2.67, 0.05, 0.04], [0.02, 2.43, 0.06], [-0.01, 0.14, 2.47]]}, {"site": "Gd", "mean": 3.74, "tensor": [[3.89, -0.05, 0], [0.05, 3.89, 0], [0, 0, 3.45]]}, {"site": "P", "mean": 3.28, "tensor": [[3.55, 0.26, -0.06], [0.29, 3.22, -0.33], [0.26, -0.39, 3.06]]}, {"site": "O1", "mean": -1.76, "tensor": [[-1.61, 0.16, -0.24], [0.19, -1.52, 0.48], [-0.34, 0.54, -2.17]]}, {"site": "O2", "mean": -1.74, "tensor": [[-1.65, -0.12, 0.42], [-0.12, -1.58, -0.04], [0.34, -0.04, -1.99]]}, {"site": "O3", "mean": -1.68, "tensor": [[-1.53, -0.12, 0.25], [-0.13, -2.21, 0.05], [0.19, -0.02, -1.31]]}, {"site": "O4", "mean": -1.81, "tensor": [[-2.6, -0.38, -0.5], [-0.43, -1.43, -0.04], [-0.51, 0.01, -1.4]]}, {"site": "F", "mean": -1.3, "tensor": [[-1.57, 0.03, 0], [-0.03, -1.57, 0], [0, 0, -0.75]]}], "infrared_active_frequencies_cm-1": [80, 84, 106, 119, 122, 128, 129, 147, 154, 165, 172, 179, 194, 206, 215, 217, 226, 238, 241, 248, 268, 315, 405, 445, 457, 476, 534, 535, 570, 573, 595, 606, 951, 952, 998, 1007, 1037, 1057, 1092, 1131], "permittivity_that_each_adds": [0.26, 1.03, 0.15, 0.0, 0.05, 0.16, 0.03, 0.29, 0.01, 1.55, 0.05, 0.45, 0.39, 0.63, 0.29, 0.07, 0.02, 0.03, 0.08, 0.24, 0.02, 0.2, 0.02, 0.0, 0.0, 0.0, 0.01, 0.07, 0.07, 0.0, 0.08, 0.02, 0.0, 0.0, 0.11, 0.09, 0.14, 0.03, 0.05, 0.0], "other_optical_frequencies_cm-1": [61, 86, 87, 101, 106, 116, 129, 141, 150, 162, 163, 179, 182, 182, 193, 199, 205, 206, 221, 226, 250, 253, 262, 306, 403, 404, 446, 449, 555, 556, 580, 581, 605, 616, 952, 954, 1005, 1015, 1032, 1059, 1063, 1098], "highest_polar_longitudinal_frequency_cm-1": 1136}, "structure": {"cell": {"a": 9.553, "c": 7.138}, "sites": [["Na", "2d", "1/3", "2/3", 0.0237], ["Sr", "6g", 0.022, 0.2593, 0.2397], ["Gd", "2d", "1/3", "2/3", 0.5239], ["P", "6g", 0.0308, 0.4058, 0.7413], ["O", "6g", 0.0463, 0.3032, 0.8962], ["O", "6g", 0.1058, 0.3799, 0.5608], ["O", "6g", 0.1309, 0.5889, 0.7797], ["O", "6g", 0.1494, 0.6481, 0.2828], ["F", "2c", 0, 0, 0.2893]], "relaxed_in": "r²SCAN", "starting_structure": "a calculated one from the Materials Project"}, "ground_state": {"method": "r²SCAN", "program": "dft", "energy_above_hull_meV_per_atom": 0, "magnetic_order": "ferromagnetic", "kind_of_order_is_decided_in_this_method": false}, "notes_on_the_results": {"notes": ["Of the 6.69 that the ions add to the mean permittivity, 1.55 comes from the vibration at 165 cm⁻¹ (kinetic energy 45% O, 20% Gd and 18% Na), 1.03 from that at 84 cm⁻¹ (40% Sr and 39% O) and 0.63 from that at 206 cm⁻¹ (48% O, 21% Na and 15% P). The lowest vibration that adds 0.1 or more is at 80 cm⁻¹ (81% F and 10% O), and adds 0.26. The polar vibrations' mean frequency, weighted by what each adds and taken over inverse squares, is 139 cm⁻¹.", "The lowest optical vibration's kinetic energy is 60% Sr and 24% O, and the highest one's 57% O and 43% P.", "The structure's symmetry forbids piezoelectricity.", "For comparison, the crystal was relaxed again and calculated wholly in PBEsol. Its volume there is 1.0% smaller. Its gap on the k-mesh is then 3.55 eV. That gives a mean electronic permittivity of 2.97 and a static one of 10.3, with the lowest vibration at 60 cm⁻¹. That relaxation, and any run in PBEsol with phonons or Berry phases, count in this record's times, but not in its values.", "The remaining notes are on the crystal's structure and ground state.", "The magnetic order is undecided, since the lowest states are too close to rank with confidence."]}, "run_times": {"this_property": ["r²SCAN finite-difference Γ-point phonons with their ground state (42 atoms, 24 k-points, spin-polarised): 15 min on 16 vCPUs (AMD EPYC).", "r²SCAN single point with Berry-phase polarisation, 43 runs (42 atoms, 36 k-points, spin-polarised): 20 to 63 s each on 16 vCPUs (AMD EPYC), summing to 35 min.", "HSE06 single point (42 atoms, 9 k-points, spin-polarised): 46 s on 16 vCPUs (AMD EPYC).", "HSE06 DFPT permittivity and Born charges with their ground state (42 atoms, 9 k-points, further k-points of its own for the field's response, spin-polarised): 6.8 min on 32 vCPUs (AMD EPYC).", "PBEsol single point, 2 runs (42 atoms, spin-polarised): 11 s (24 k-points) and 22 s (96 k-points) on 16 vCPUs (AMD EPYC).", "PBEsol relaxation (42 atoms, 24 k-points, spin-polarised, 5 steps): 18 s on 16 vCPUs (AMD EPYC).", "PBEsol single point with band energies, 3 runs (42 atoms, 96 k-points, spin-polarised): from 30 s (bands at 26 k-points) to 43 s (bands at 38 k-points) on 16 vCPUs (AMD EPYC), summing to 1.8 min.", "PBEsol DFPT Γ-point phonons, permittivity and Born charges with their ground state (42 atoms, 24 k-points, further k-points of its own for the field's response, spin-polarised): 4.8 min on 16 vCPUs (AMD EPYC).", "Together these used 19 vCPU-hours."]}}